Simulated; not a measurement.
{"formula": "CaMnC", "space_group": "P4/nmm", "property": "magnetic moments under pressure", "method": {"name": "r²SCAN+rVV10, from cells of slightly less and more volume with the shape and atoms relaxed, at 0 K", "program": "dft", "known_error": "In our tests of r²SCAN on three strongly magnetic metals, the net moment's fall with pressure was within 12% of the measured one in two of them, but three times too small in YFe₂, and in 29 crystals whose d ln m/d ln V was 1 or more, another meta-GGA found no magnetic order in half, and typically differed by a factor of two in the rest."}, "notes": ["Its molecules, chains or layers are only weakly bound to one another, so the modulus, and any slope per GPa, is rough.", "The remaining notes are on the crystal's structure and ground state.", "r²SCAN+rVV10 can give a metal moments that are too large, or that the real one lacks, and can choose the wrong order."], "structure": {"origin_choice": 2, "cell": {"a": 3.407, "c": 8.379}, "sites": [["Ca", "2c", 0.25, 0.25, 0.3012], ["Mn", "2a", 0.75, 0.25, 0], ["C", "2c", 0.25, 0.25, 0.874]], "relaxed_in": "r²SCAN+rVV10", "starting_structure": "a calculated one from the Open Quantum Materials Database"}, "values": {"log_moment_slope_with_log_volume": 0.45, "hydrostatic_bulk_modulus_GPa": 68.4}, "ground_state": {"method": "r²SCAN+rVV10", "program": "dft", "energy_above_hull_meV_per_atom": 44, "magnetic_order": "antiferromagnetic"}, "notes_on_the_results": {"notes": ["With 2% less and more volume (steps of 0.02 in ln V), and the shape and atoms relaxed, in the same magnetic order, the pressure changes by +1.43 and −1.31 GPa, which is a bulk modulus of 68.4 GPa. Each 1% of volume changes a by 0.22% and c by 0.56%.", "The integral of the spin density's size, which is 0.82 μB per atom, changes by −0.94% when squeezed and by +0.84% when stretched, so d ln m/d ln V is 0.45."]}, "run_times": {"this_property": ["r²SCAN+rVV10 relaxation in a fixed cell, 5 runs (12 atoms, 484 k-points, spin-polarised): from 17 s (2 steps) to 25 s (3 steps) on 16 vCPUs (AMD EPYC), summing to 98 s."]}}